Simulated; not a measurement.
{"material": "amorphous Co₇₅P₂₅", "nominal_atomic_percent": {"Co": 75.0, "P": 25.0}, "how_its_cells_were_made": "The learned potential PET-OMat-S 1.0 cooled 4 melts of about 100 atoms (starting temperature 1600 to 1700 K) at 17 to 18 K/ps, with its pressure corrected to DFT's, to 45% of their starting temperature, and then to 300 K in a few ps. VASP, in r²SCAN at one k-point, with collinear spin from a ferromagnetic start, then relaxed each glass's atoms and volume at 0 K. So fast a quench leaves more disorder than a real glass has, and the composition may really crystallise or unmix.", "cell": "Number 3 of 4. One cell's values scatter about the glass's.", "atoms_in_the_cell": {"Co": 75, "P": 25}, "structure": {"method": "A learned potential's quench, relaxed in r²SCAN by VASP.", "cubic_cell_side_angstrom": 10.284, "positions_angstrom": {"Co": [[0.62, 3.54, 1.17], [5.19, 8.95, 1.72], [1.55, 6.5, 9.27], [4.29, 1.15, 7.68], [9.31, 4.0, 9.6], [4.7, 1.6, 1.39], [9.82, 8.06, 10.21], [4.12, 0.02, 9.98], [8.09, 5.74, 5.11], [5.94, 6.85, 0.42], [10.25, 1.89, 6.95], [2.23, 4.26, 9.6], [7.62, 7.86, 9.02], [1.91, 8.94, 9.12], [8.51, 1.97, 8.69], [5.58, 9.11, 8.03], [0.08, 5.77, 0.64], [8.38, 4.38, 1.44], [9.71, 3.78, 5.34], [1.04, 9.21, 3.52], [7.19, 5.15, 9.19], [7.76, 8.43, 1.47], [3.56, 6.08, 0.69], [7.15, 3.73, 4.51], [8.13, 10.07, 7.65], [6.12, 4.97, 6.66], [9.35, 2.69, 3.16], [4.2, 2.66, 9.56], [0.91, 1.37, 4.46], [3.5, 4.09, 5.44], [4.7, 5.05, 8.77], [8.35, 4.17, 7.35], [6.93, 0.6, 1.46], [0.93, 7.51, 7.13], [4.96, 0.54, 3.61], [3.69, 5.25, 3.16], [4.51, 9.89, 5.86], [3.23, 1.64, 5.41], [2.38, 2.68, 7.56], [7.18, 9.53, 5.45], [7.24, 1.31, 3.96], [5.68, 5.79, 4.44], [2.55, 8.19, 5.31], [5.23, 8.36, 4.15], [7.44, 6.27, 2.73], [8.7, 7.74, 6.48], [9.21, 0.16, 2.76], [8.71, 8.14, 3.94], [8.47, 10.13, 10.05], [5.89, 4.18, 2.38], [2.33, 1.68, 0.65], [0.61, 4.32, 7.71], [1.26, 3.99, 3.52], [3.3, 3.64, 1.48], [4.79, 7.29, 6.39], [1.97, 0.13, 6.78], [2.74, 5.55, 7.48], [9.13, 1.9, 0.76], [6.32, 0.95, 9.25], [10.07, 9.7, 5.94], [1.54, 7.73, 1.13], [6.75, 2.94, 0.18], [0.68, 2.45, 9.3], [6.37, 3.04, 8.08], [7.82, 2.15, 6.29], [9.47, 6.23, 8.61], [0.09, 0.29, 8.75], [2.86, 1.86, 3.02], [3.92, 7.32, 8.83], [0.65, 10.1, 0.85], [3.1, 7.67, 2.91], [0.41, 6.57, 3.12], [1.37, 5.56, 5.45], [2.99, 9.98, 1.96], [5.48, 2.45, 5.62]], "P": [[3.26, 8.67, 7.32], [6.26, 0.72, 6.9], [9.31, 4.92, 3.42], [5.11, 4.41, 0.41], [5.97, 6.77, 8.15], [9.7, 8.61, 8.16], [7.36, 2.58, 2.25], [2.34, 0.88, 8.89], [8.21, 6.41, 0.44], [6.91, 9.51, 3.25], [6.78, 7.4, 5.47], [4.38, 3.5, 7.32], [3.46, 6.24, 5.06], [9.88, 8.37, 2.07], [2.89, 10.1, 4.25], [1.87, 5.47, 1.89], [4.52, 3.12, 3.71], [6.3, 9.25, 10.15], [5.17, 6.74, 2.45], [9.74, 5.76, 6.5], [3.46, 8.3, 0.41], [9.13, 1.12, 4.95], [0.73, 1.55, 2.23], [0.4, 7.66, 5.0], [1.51, 3.2, 5.64]]}}, "density": {"method": "The volume that VASP's r²SCAN gave after the learned potential's quench.", "known_error": "Against 31 measured amorphous metals it was 3% high on average, and its root-mean-square error in a change was 9%.", "g_per_cm3": 7.93}}